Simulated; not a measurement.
{"formula": "CuCdF4", "space_group": "I4/mcm", "property": "surface energy and band edges", "of": {"face": "(1 1 2)", "termination": "F, with 2 F at 0.38 Å beneath it as cut"}, "method": {"name": "r²SCAN on a slab, with HSE06 for the band edges that are marked so", "program": "dft", "known_error": "Magnets with a gap are untested, and on ten faces of other crystals ionisation energies were on average 0.8 eV too low in r²SCAN and 0.4 eV off in HSE06, and up to 1.7 and 1.1 too low."}, "notes": ["The slab was started in the crystal's magnetic order, and no other was tried at the face.", "The band edges are the crystal's own, and leave out the face's states in the gap.", "The moments are sizes, for each element's outermost atoms, however deep those lie. Each is within a sphere whose radius is about 0.4 of its atom's shortest bond, so a change in that bond at the face changes the value by that alone.", "The slab's atoms weren't shaken in DFT, so any distortion that orders the orbitals at the face may have been missed. In our tests with a U on six faces whose ions have a choice of orbitals, shaking lowered two surface energies, by 12 and 23%.", "The slab is bare and stoichiometric. A learned potential (PET-OMat) chose its cut and starting positions, from which r²SCAN relaxed it, with its middle held. A reconstruction may have been missed.", "The remaining notes are on the crystal's structure and ground state.", "r²SCAN can choose the wrong magnetic order, or give one to a crystal that really has none."], "caution": "The crystal's structure or ground state is in some doubt; see the notes after the results.", "structure": {"cell": {"a": 5.333, "c": 10.272}, "sites": [["Cu", "4d", 0, 0.5, 0], ["Cd", "4a", 0, 0, 0.25], ["F", "16l", 0.1815, 0.6815, 0.1277]], "relaxed_in": "r²SCAN", "starting_structure": "a measured one from the Crystallography Open Database", "slab": {"atoms": 144, "thickness_A": 18.2, "surface_cell": {"a": 7.54, "b": 12.74, "gamma": 90.0}}}, "values": {"surface_energy_J_per_m2": 0.64, "ionisation_energy_eV": 7.52, "electron_affinity_eV": 5.26, "ionisation_energy_hse06_eV": 9.31, "electron_affinity_hse06_eV": 3.86, "gap_at_face_eV": 1.09, "filled_surface_states_above_valence_top_eV": 0.13, "empty_surface_states_below_conduction_bottom_eV": 1.03, "tensile_surface_stress_averaged_over_directions_N_per_m": 2.0, "outer_atoms_move_out_from_slab_middle_A": {"F": -0.03}, "moment_within_spheres_of_topmost_atoms_μB": {"Cu": 0.75}, "their_moment_within_spheres_in_the_crystal_μB": {"Cu": 0.76}}, "ground_state": {"method": "r²SCAN", "program": "dft", "energy_above_hull_meV_per_atom": 0, "magnetic_order": "antiferromagnetic"}, "notes_on_the_results": {"notes": ["The cut breaks 8.3 Cd–F (2.32 Å) and 4.2 Cu–F (1.90 Å) bonds per nm², besides 4.2 Cu–F (2.74 Å) contacts, for the two new faces together.", "The remaining notes are on the crystal's structure and ground state.", "Without a U, the gap in r²SCAN of a compound with moments on an open d shell can be several times too narrow."]}, "run_times": {"this_property": ["The learned potential PET-OMat, first guess at the structure, which DFT may not use (24 atoms): 9 s on 4 vCPUs (AMD EPYC).", "The learned potential PET-OMat, screening and relaxations of candidate slabs, 4 runs: from 93 s (at most 96 atoms, 1 face) to 4.9 min (at most 179 atoms, 4 faces) on 16 vCPUs (AMD EPYC), summing to 12 min.", "r²SCAN relaxation in a fixed cell, 6 runs (spin-polarised, cell with vacuum): from 38 s (48 atoms, 8 k-points, 3 steps) to 7.4 min (120 atoms, 8 k-points, 6 steps) on 16 vCPUs, summing to 18 min.", "r²SCAN single point, 10 runs (spin-polarised, cell with vacuum): from 14 s (96 atoms, 2 k-points) to 3.9 min (120 atoms, 8 k-points) on 16 vCPUs, summing to 12 min.", "r²SCAN single point, 3 runs (24 atoms, spin-polarised): from 22 s (40 k-points) to 36 s (48 k-points) on 4 vCPUs (Intel Xeon), summing to 88 s.", "r²SCAN single point with band energies, 3 runs (spin-polarised, cell with vacuum): from 3.4 min (72 atoms, 8 k-points, bands at 18 k-points) to 5.8 min (144 atoms, 6 k-points, bands at 14 k-points) on 16 vCPUs, summing to 13 min.", "r²SCAN single point with band energies (24 atoms, 32 k-points, bands at 1 k-point, spin-polarised): 20 s on 4 vCPUs (Intel Xeon).", "HSE06 single point with band energies (24 atoms, 32 k-points, bands at 2 k-points, spin-polarised): 36 s on 16 vCPUs (AMD EPYC).", "HSE06 single point, 3 runs (spin-polarised, cell with vacuum): from 2.0 min (48 atoms, 6 k-points) to 5.4 min (72 atoms, 6 k-points) on 16 vCPUs (AMD EPYC), summing to 9.6 min.", "Together these used 17 vCPU-hours.", "These runs were for 3 cuts of its faces together."]}}